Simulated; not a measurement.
{"formula": "Cu2HgSnS4", "space_group": "I-42m", "property": "point defect", "of": {"defect": "N on S's site"}, "method": {"name": "r²SCAN supercell at one k-point, searched from several starting structures in PBEsol, corrected for its size, and set against HSE06's band edges", "program": "VASP 6.6.1, with our DFT code for the band edges and the permittivity, and pydefect 0.10.1 for the correction", "known_error": "Twenty-four acceptors' levels were 0.26 eV from measured ones on average, and mostly too deep; formation energies were 0.5 eV off for Schottky and Frenkel pairs, nearly all in halides, and a like calculation of neutral oxygen vacancies was 0.8 eV off; those tests had no host whose gap r²SCAN closes."}, "notes": ["N₂ is taken as no richer than at 1000 K and 1 bar, and all else is at 0 K.", "The remaining notes are on the crystal's structure and ground state.", "r²SCAN puts Cu's and Ag's filled d levels too high, so such a compound's gap is typically 0.6 to 1.1 eV too narrow, and can close."], "caution": "Some of these results are doubtful; see the notes after them.", "values": {"host_band_gap_eV": 0.69, "stable_charges": [0, -1], "transition_levels": [{"charges": "0/-1", "above_valence_band_eV": 0.03, "below_conduction_band_eV": 0.66, "kind": "shallow acceptor"}], "formation_energy_with_fermi_level_at_valence_band_top_eV": {"0": 3.59, "-1": 3.62}, "formation_energy_with_fermi_level_in_mid_gap_eV": 3.27, "growth_for_these_energies": {"favours_the_defect": "most", "chemical_potentials_from_elements_at_0_K_eV": {"N": -1.03, "S": -0.48}, "in_equilibrium_with": ["the phases into which the crystal would decompose, in its place", "elemental Hg", "N₂ gas at 1000 K and 1 bar", "solid SnS₂ from the Materials Project", "solid Cu₃SnS₄ from Alexandria"]}}, "structure": {"cell": {"a": 5.587, "c": 10.934}, "sites": [["Cu", "4d", 0, 0.5, 0.25], ["Hg", "2a", 0, 0, 0], ["Sn", "2b", 0, 0, 0.5], ["S", "8i", 0.2399, 0.2399, 0.3588]], "relaxed_in": "r²SCAN", "starting_structure": "a calculated one from the Materials Project"}, "ground_state": {"method": "r²SCAN", "program": "our DFT code", "energy_above_hull_meV_per_atom": 6, "magnetic_order": "none"}, "notes_on_the_results": {"notes": ["Charges from +1 to −1 were calculated, in a supercell of 48 atoms whose images lie 10.4 Å apart. There, at one mean-value k-point, away from Γ, VASP relaxed nine defect structures with PBEsol, and then, with r²SCAN, the best at each charge that the defect held. A relaxation stops, often at its first step in the second functional, once it is predicted to gain under 4 meV more in the first or 8 meV in the second, and that gain is counted. One that runs out of steps may have up to 50 meV left. The size correction (after Kumagai and Oba) uses a static permittivity of 18.3 to 18.4 by axis, from our DFT code's perturbation theory with r²SCAN. That functional gives this crystal next to no gap, so the permittivity is a rough one, from a coarse k-mesh that avoids the points of high symmetry.", "Aligned by the mean electrostatic potential, HSE06's valence-band top lies 0.58 eV below r²SCAN's, and its conduction-band bottom 0.12 eV above r²SCAN's, whose gap is 0.00 eV with the supercell's settings. Since its bands meet or nearly do, r²SCAN's edges needn't be the same states as HSE06's, so whatever rests on them is rough. Spin–orbit coupling is left out, and may narrow that gap by up to a few tenths of an eV. Unless it is said below, a deep level stays put while those edges move, so its depth changes by that edge's shift.", "The level (0/−1) is shallow: no deeper state of its hole was found by a search that began in PBEsol, and a hydrogen-like model with a calculated band mass of 0.71 free-electron masses binds it by roughly 0.028 eV.", "At a charge of −1, it has 2 Cu at 1.97 Å, 1 Sn at 2.05 Å and 1 Hg at 2.22 Å, where S had 2 Cu at 2.31 Å, 1 Sn at 2.44 Å and 1 Hg at 2.57 Å.", "These energies put the crystal 6 meV per atom above its competing phases of other formulas, which is within the functional's error, so it is taken as level with them, which narrows the chemical potentials' range or fixes them.", "With the Fermi level at the valence-band top, the formation energy is 5.48 eV at a charge of +1. By these runs that charge is never stable, and in a larger cell the defect may not keep it.", "With so narrow a gap in r²SCAN the bands are far from parabolic, so the band mass is rough, and so is a shallow level's depth. Only the nearest neighbours are listed, so longer bonds may be left out."]}, "run_times": {"this_property": ["Our DFT code, r²SCAN single point (8 atoms, 75 k-points): 6 s on 4 vCPUs (AMD EPYC).", "Our DFT code, HSE06 single point with band energies, 2 runs (8 atoms, 5×5×5 k-mesh): 45 s (bands at 1 k-point) and 64 s (bands at 3 k-points) on 16 vCPUs (AMD EPYC).", "Our DFT code, HSE06 single point (8 atoms, 5×5×5 k-mesh): 38 s on 16 vCPUs (AMD EPYC).", "Our DFT code, r²SCAN single point with band energies (8 atoms, 147 k-points, bands at 4 k-points): 13 s on 4 vCPUs (Intel Xeon).", "Our DFT code, r²SCAN DFPT permittivity and Born charges with their ground state (8 atoms, 75 k-points): 9.5 min on 4 vCPUs (AMD EPYC).", "Our DFT code, r²SCAN DFPT Γ-point phonons with their ground state (8 atoms, 75 k-points): 7.8 min on 16 vCPUs (AMD EPYC).", "pydefect, finite-size charge corrections, 8 runs: 2 to 3 s each on 4 vCPUs (AMD EPYC), summing to 20 s.", "Its runs, timed or not, include those on the perfect crystal, and any on an element, but not those behind its hull of competing phases."]}}